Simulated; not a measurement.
{"formula": "FeGe4P4", "space_group": "P1", "property": "large polarons", "method": {"name": "r²SCAN, by Fröhlich's model and Feynman's solution of it, from the band masses, the Born charges and the vibrations at Γ", "program": "dft", "known_error": "In our tests on six simple semiconductors and halides, the electrons' coupling lay within 20% of the value that follows from measurements in five (listed by Devreese, arXiv:cond-mat/0004497) and was half of it in CuCl (whose measured phonon we took from memory), and holes, edges of d or f bands and compounds of Pb, Bi or Po weren't tested."}, "notes": ["Masses are in electron masses, at the polar phonons' energy from each band edge, and α is the Fröhlich coupling. The model leaves out short-range forces, which can trap a carrier whatever its α.", "Here k is in the reciprocal vectors of the cell that is given.", "The remaining notes are on the crystal's structure and ground state.", "r²SCAN puts the magnetic metals Cr, Fe and Co too low in energy beside many of their compounds, so one that has been made can seem unstable, most of all where that element is among its competing phases."], "caution": "Some of these results are doubtful; see the notes after them.", "structure": {"cell": {"a": 5.015, "b": 5.696, "c": 6.232, "alpha": 85.43, "beta": 68.57, "gamma": 70.45}, "sites": [["Fe", "1a", 0, 0, 0], ["Ge", "1a", 0.2385, 0.3273, 0.4275], ["Ge", "1a", 0.3456, 0.5839, 0.8851], ["Ge", "1a", 0.6757, 0.7654, 0.2153], ["Ge", "1a", 0.8419, 0.963, 0.6921], ["P", "1a", 0.1503, 1.0018, 0.3008], ["P", "1a", 0.3185, 0.2039, 0.7722], ["P", "1a", 0.6429, 0.3807, 0.1135], ["P", "1a", 0.761, 0.6288, 0.5624]], "relaxed_in": "r²SCAN", "starting_structure": "a calculated one from the Alexandria database"}, "values": {"electron_frohlich_coupling": null, "electron_polaron_binding_meV": null, "electron_polaron_mass_m_e": null, "hole_frohlich_coupling": 0.337, "hole_polaron_binding_meV": 13, "hole_polaron_mass_m_e": 2.1, "mean_longitudinal_polar_phonon_meV": 38}, "ground_state": {"method": "r²SCAN", "program": "dft", "energy_above_hull_meV_per_atom": 72, "magnetic_order": "none"}, "notes_on_the_results": {"notes": ["ε∞ is 16.51 and ε₀ is 20.1, and 1/ε∞ − 1/ε₀, as a mean over directions, is 0.0108. The longitudinal polar modes that screen most lie between 34 and 47 meV.", "Electrons, at the zone-boundary point k = (0.5, 0, 0.5): the conductivity mass is 0.35, and α uses ⟨√m⟩² = 0.37. Summed over the polar modes, α is 0.13, and with a mean phonon of 38 meV the length √(ħ/2mω) is 16.6 Å. The polaron is bound by 4.7 meV, and its mass is 0.36. With the band's anisotropy, the coupling adds to the polaron's mass, to first order, as α = 0.14 would in a round band. By direction and band, the masses run from about 0.22 to 0.97 or more, so one mass stands for them only roughly. None of these numbers for the electrons counts as a value, since in r²SCAN another valley at a point near k = (0.31, 0.01, 0.02), or a flat stretch of the band, lies within 0.05 eV of their edge, and the model leaves that out.", "Holes, at Γ: the conductivity mass is 1.9, and α uses ⟨√m⟩² = 2.7. Summed over the polar modes, α is 0.34, and with a mean phonon of 38 meV the length √(ħ/2mω) is 6.1 Å. The polaron is bound by 12.7 meV, and its mass is 2.1. With the band's anisotropy, the coupling adds to the polaron's mass, to first order, as α = 0.43 would in a round band. By direction and band, the masses run from about 0.95 to 7.3 or more, so one mass stands for them only roughly. Another valley at a point near k = (0.51, 0.43, −0.06), 0.09 eV further from the gap, is left out.", "Each band within 0.12 eV of an edge is calculated out to 0.4 Å⁻¹ from it, and interpolated smoothly between the calculated directions. The conductivity mass is from the carriers' mean squared speed in those bands, by Boltzmann's weights. Their kT is set to two fifths of the phonons' energy, so that a parabolic band's current would be carried at that energy.", "For the coupling and the range of masses, a band is taken as a parabola in each direction, which understates α and the polaron's mass where it flattens further out. Where it doesn't reach the phonons' energy, the parabola is fitted where it comes nearest to that, and is rough. In the coupling, a split-off band counts by its Boltzmann factor at 300 K, or is left out if it's over 0.04 eV away and flat in some direction. A polaron's mass is the conductivity mass times the factor that Feynman's whole solution gives for the ellipsoid that best fits its band.", "With so narrow a calculated gap, ε∞ and a light band's mass can be far off, and the polarons' values with them.", "The remaining notes are on the crystal's structure and ground state.", "At its size, the gap in r²SCAN is typically 20 to 40% too narrow, by our tests, and can be under half the real one."]}, "run_times": {"this_property": ["r²SCAN DFPT Γ-point phonons, permittivity and Born charges with their ground state (9 atoms, 150 k-points, further k-points of its own for the field's response): 3.0 min on 16 vCPUs (Intel Xeon).", "r²SCAN single point with band energies, 2 runs (9 atoms, 75 k-points, bands at 189 k-points): 13 to 24 s each on 16 vCPUs (Intel Xeon).", "r²SCAN single point with band energies, 6 runs (9 atoms, 75 k-points): from 19 s (bands at 44 k-points) to 34 s (bands at 75 k-points) on 4 vCPUs (Intel Xeon), summing to 2.6 min.", "r²SCAN single point with band energies (9 atoms, 75 k-points, bands at 30 k-points): 27 s on 4 vCPUs (Intel Xeon).", "Together these used 71 vCPU-minutes."]}}